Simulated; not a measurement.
{"formula": "TlHgIrF6", "space_group": "P-31c", "property": "effective masses", "method": {"name": "r²SCAN without spin–orbit coupling or phonons, as the bare bands' conductivity masses, averaged over each edge's carriers at 300 K", "program": "The DFT code and BoltzTraP2 26.3.1"}, "notes": ["A carrier's mass is the harmonic mean over directions.", "The distance to the next band is the least at one k-point, among the states within 0.1 eV of the edge.", "Spin–orbit coupling on its heavy atoms can change the masses markedly.", "Coordinates of k are in the reciprocal axes of the conventional cell.", "The remaining notes are on the crystal's structure and ground state.", "In our tests on compounds of Rh, Ir, Pd, Pt or Au with oxygen or a halogen, the gap in r²SCAN was typically 30 to 50% narrower than HSE06's, which may itself be too wide.", "With spin–orbit coupling a gap in r²SCAN is usually too narrow, so it needn't be nearer the real one than the gap without."], "caution": "Some of these results are doubtful; see the notes after them.", "values": {"electron_mass_mₑ": 1.9, "electron_masses_by_direction_mₑ": {"in the ab plane": 1.9, "along c": 1.9}, "electron_density_of_states_mass_mₑ": 1.8, "effective_density_of_conduction_states_at_300_K_per_cm3": 6.1e+19, "conduction_bottom_at": "Γ", "distance_to_the_next_conduction_band_eV": 0.14, "hole_mass_mₑ": 7.5, "hole_masses_by_direction_mₑ": {"in the ab plane": 7.0, "along c": 8.6}, "hole_density_of_states_mass_mₑ": 8.0, "effective_density_of_valence_states_at_300_K_per_cm3": 5.7e+20, "valence_top_at": "near k = (0.66, −0.33, 0.41)", "distance_to_the_next_valence_band_eV": 0.0}, "structure": {"cell": {"a": 6.008, "c": 10.656}, "sites": [["Tl", "2b", 0, 0, 0], ["Hg", "2c", "1/3", "2/3", 0.25], ["Ir", "2d", "2/3", "1/3", 0.25], ["F", "12i", 0.0454, 0.3875, 0.6529]], "relaxed_in": "r²SCAN", "starting_structure": "a calculated one from the Alexandria database"}, "ground_state": {"method": "r²SCAN", "program": "dft", "energy_above_hull_meV_per_atom": 44, "magnetic_order": "none"}, "notes_on_the_results": {"on_the_method": {"known_error": "We have no test on bands as narrow as its holes', whose masses depend strongly on the functional, and whose real carriers often hop as small polarons."}}, "run_times": {"this_property": ["r²SCAN single point with band energies, 2 runs (18 atoms, 48 k-points): 13 s (bands at 1 k-point) and 24 s (bands at 28 k-points) on 4 vCPUs (Intel Xeon).", "r²SCAN single point with band energies, 4 runs (18 atoms, 48 k-points): from 9 s (bands at 63 k-points) to 20 s (bands at 162 k-points) on 16 vCPUs, summing to 54 s.", "BoltzTraP2, band interpolation and Boltzmann transport (18 atoms, 8 bands, 213 irreducible k-points): 4 s on 4 vCPUs (AMD EPYC).", "Together these used 17 vCPU-minutes."]}}